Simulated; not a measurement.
{"formula": "Fe2PdPt", "space_group": "Cmmm", "property": "magnetic moments under pressure", "method": {"name": "r²SCAN, from cells of slightly less and more volume with the shape and atoms relaxed, at 0 K", "program": "dft", "known_error": "In our tests of r²SCAN on three strongly magnetic metals, the net moment's fall with pressure was within 12% of the measured one in two of them, but three times too small in YFe₂, and in 29 crystals whose d ln m/d ln V was 1 or more, another meta-GGA found no magnetic order in half, and typically differed by a factor of two in the rest."}, "notes": ["The values leave out spin–orbit coupling.", "The remaining notes are on the crystal's structure and ground state.", "r²SCAN can give a metal moments that are too large, or that the real one lacks, and can choose the wrong order."], "structure": {"cell": {"a": 5.457, "b": 7.42, "c": 2.727}, "sites": [["Fe", "4e", 0.25, 0.25, 0], ["Pd", "2c", 0.5, 0, 0.5], ["Pt", "2d", 0, 0, 0.5]], "relaxed_in": "r²SCAN", "starting_structure": "a calculated one from the Alexandria database"}, "values": {"log_moment_slope_with_log_volume": 0.32, "hydrostatic_bulk_modulus_GPa": 199}, "ground_state": {"method": "r²SCAN", "program": "dft", "energy_above_hull_meV_per_atom": 0, "magnetic_order": "ferromagnetic"}, "notes_on_the_results": {"notes": ["With 2% less and more volume (steps of 0.02 in ln V), and the shape and atoms relaxed, in the same magnetic order, the pressure changes by +4.18 and −3.79 GPa, which is a bulk modulus of 199 GPa. Each 1% of volume changes a by 0.34%, b by 0.33% and c by 0.33%.", "The integral of the spin density's size, which is 1.94 μB per atom, changes by −0.66% when squeezed and by +0.63% when stretched, so d ln m/d ln V is 0.32. The net moment changes by −0.039 and +0.037 μB per formula unit."]}, "run_times": {"this_property": ["r²SCAN relaxation in a fixed cell, 8 runs (4 atoms, 3,744 k-points, spin-polarised, 1 step): 14 to 23 s each on 16 vCPUs, summing to 2.1 min."]}}